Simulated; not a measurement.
{"title": "Ge in place of Si, by its depth in Si(001)-2×1, with its top layer of As", "sort": "surface segregation", "process": "epitaxy on Si from the vapour, or its doping, pretreatment or contamination", "equation": "Ge (deep) + Si (shallow) → Ge (shallow) + Si (deep)", "surface": "Si(001)-2×1, with its top layer of As: rows of dimers, eight to a cell. It is clean.", "series": [{"series": "surface segregation, as the top layers change (dopant: Ge; crystal: Si; face: (001)-2×1; cover: none)", "what_changes": "the top layers", "here": "with its top layer of As, where the dopant replaces only Si, whose outermost layer is the buried second one"}, {"series": "surface segregation, as the dopant changes (crystal: Si; face: (001)-2×1; cover: none; top layers: with its top layer of As; where the dopant replaces only Si, whose outermost layer is the buried second one)", "what_changes": "the dopant", "here": "Ge"}], "method": {"slab": "The slab has 14 atomic layers, and was built at the bulk's r²SCAN+rVV10 lattice constants. Its lowest two layers are held, as is the underside's ending of H. The top's reconstruction and cover were chosen, and weren't tested against others. The dopant was relaxed from the lattice's sites. No other form, such as an interstitial, was searched for. For this record DFT relaxed all but the 64 held atoms of the slab's 256 (GeSi₂₀₇As₁₆H₃₂), in a periodic cell of 15.37 by 15.37 Å at 90° (2.36 nm²) that is 32.5 Å high.", "dft": "Plane-wave PAW DFT in our DFT code, with a cutoff of 510 eV (around which the plane waves fade out), the single k-point (0.25, 0.25), Gaussian smearing of 0.02 eV and a dipole correction. Structures were converged on r²SCAN+rVV10's own forces, to 0.03 eV/Å unless a doubt says otherwise, by our optimiser, in which a learned potential only chooses the next point. Each energy is then a single point with a search for lower electronic states, magnetic ones included. The values in HSE06-D3(BJ), rev-vdW-DF2, RPBE and ωB97M-V are such single points on r²SCAN+rVV10's structures, and not those methods' own minima or saddles. RPBE has no dispersion term, so can put a state that dispersion binds, as it does a large adsorbed molecule, far too high.", "search": "Each slab was relaxed by DFT from the built lattice, with no search for rebuilt forms, so a lower form may exist."}, "known_errors": ["This sort of step missed our check against measurements. Against 6 measured segregation enthalpies on Si(001) and Ge(001), r²SCAN+rVV10 was off by 0.29 eV on average (53% of their mean size), and too low in 4. On the same structures the error was 0.30 eV (53%) in HSE06-D3(BJ), 0.26 eV (47%) in rev-vdW-DF2, 0.28 eV (51%) in RPBE. Of 9 differences over 0.3 eV between those cases, r²SCAN+rVV10 had the right sign in 8, and was off by 0.39 eV (72%) on average. The references are all one laboratory's, from growth that may not have reached equilibrium, and no compound was checked.", "On our structures, mostly of non-metals, VASP's single points repeated 133 of r²SCAN+rVV10's barriers to 0.008 eV on average (1% of their mean size), and 159 reaction energies to 0.012 eV (1%). A finer k-mesh moved such values by under 0.01 eV on average (under 1%), and by 0.17 eV at most.", "Segregation energies can depend more on the k-mesh than that average, where the dopant gives a carrier. A dopant can also give its carrier to the surface's own states, and its energy then needn't have levelled off by the deep reference's layer.", "Energies are electronic ones, extrapolated to no smearing, with no zero-point, thermal or entropy terms and no spin–orbit coupling. They hold for this slab and coverage, and the slab's size wasn't varied for this case."], "values": [{"quantity": "segregation energy to the second atomic layer", "definition": "The neutral slab's energy with the Ge atom there, less that with it in the ninth atomic layer, so it's negative where the shallower site is favoured. There is one Ge atom to 236 Å² of the face, so neither state is the dilute bulk's.", "eV": {"r²SCAN+rVV10": -0.01, "HSE06-D3(BJ)": -0.02, "rev-vdW-DF2": -0.05, "RPBE": -0.05, "ωB97M-V": 0.03}, "agreement": "The slab's 4 methods with dispersion lie on both sides of zero, and span 0.08 eV."}, {"quantity": "segregation energy to the third atomic layer (between the dimer rows)", "definition": "As for the value before, at this site.", "eV": {"r²SCAN+rVV10": -0.05, "HSE06-D3(BJ)": -0.06, "rev-vdW-DF2": -0.07, "RPBE": -0.07, "ωB97M-V": -0.06}, "agreement": "The slab's 4 methods with dispersion agree on the sign, and span 0.02 eV. RPBE, without dispersion, has the same sign as r²SCAN+rVV10."}, {"quantity": "segregation energy to the third atomic layer (under a dimer row)", "definition": "As for the value before, at this site.", "eV": {"r²SCAN+rVV10": 0.06, "HSE06-D3(BJ)": 0.07, "rev-vdW-DF2": 0.06, "RPBE": 0.06, "ωB97M-V": 0.06}, "agreement": "The slab's 4 methods with dispersion agree on the sign, and span 0.01 eV. RPBE, without dispersion, has the same sign as r²SCAN+rVV10."}, {"quantity": "segregation energy to the fourth atomic layer (between the dimer rows)", "definition": "As for the value before, at this site.", "eV": {"r²SCAN+rVV10": -0.05, "HSE06-D3(BJ)": -0.05, "rev-vdW-DF2": -0.06, "RPBE": -0.06, "ωB97M-V": -0.05}, "agreement": "The slab's 4 methods with dispersion agree on the sign, and span 0.01 eV. RPBE, without dispersion, has the same sign as r²SCAN+rVV10."}, {"quantity": "segregation energy to the fourth atomic layer (under a dimer row)", "definition": "As for the value before, at this site.", "eV": {"r²SCAN+rVV10": 0.04, "HSE06-D3(BJ)": 0.04, "rev-vdW-DF2": 0.04, "RPBE": 0.05, "ωB97M-V": 0.04}, "agreement": "The slab's 4 methods with dispersion agree on the sign, and span 0.00 eV. RPBE, without dispersion, has the same sign as r²SCAN+rVV10."}, {"quantity": "segregation energy to the sixth atomic layer", "definition": "As for the value before, at this site.", "eV": {"r²SCAN+rVV10": 0.0, "HSE06-D3(BJ)": 0.0, "rev-vdW-DF2": 0.0, "RPBE": 0.0, "ωB97M-V": 0.0}, "agreement": "The slab's 4 methods with dispersion span 0.00 eV."}], "states": {"about": "All of these are r²SCAN+rVV10's, unless a key names another method. An atom's number is its place in the cell, and a bonded neighbour is any atom within about 1.3 times the sum of the covalent radii, which at a saddle can be a mere contact. Bader's charges are left out where their basins were doubtful, and on a slab with covalent bonds between like atoms, where their signs can mislead. Löwdin's are on another scale, and are too positive by the electrons that their orbitals miss, as their mean shows. A slab's gap and edges are those of the whole thin slab at its k-points, surface states and underside included, so they aren't the material's own. Those points omit Γ, so they can overstate even the slab's gap, and serve only to compare states. The dipole is the whole cell's, and is positive where its positive end is on top.", "each": [{"state": "Ge in the second atomic layer", "formula": "GeSi₂₀₇As₁₆H₃₂", "forms_relaxed_by_dft": 4, "bonded_neighbours_Å": {"Ge23": "Si39 2.36, Si38 2.43, As11 2.50, As7 2.50"}, "loewdin_charges_e": {"Ge23": 0.06, "mean of all atoms": 0.04}, "gap_eV": {"r²SCAN+rVV10": 1.41, "HSE06-D3(BJ)": 1.82}, "band_edges_from_the_vacuum_eV": {"r²SCAN+rVV10": {"highest_filled": -5.71, "lowest_empty": -4.3}, "HSE06-D3(BJ)": {"highest_filled": -5.91, "lowest_empty": -4.09}}, "dipole_e_Å": -0.68, "positions_Å": "As7 8.36 3.80 24.72; As11 8.36 7.73 24.72; Ge23 7.84 5.77 23.26; Si38 5.72 5.77 22.07; Si39 9.63 5.77 21.72"}, {"state": "Ge in the third atomic layer (between the dimer rows)", "formula": "GeSi₂₀₇As₁₆H₃₂", "forms_relaxed_by_dft": 2, "bonded_neighbours_Å": {"Ge38": "Si54 2.42, Si58 2.42, Si22 2.43, Si23 2.43"}, "loewdin_charges_e": {"Ge38": -0.07, "mean of all atoms": 0.04}, "gap_eV": {"r²SCAN+rVV10": 1.41, "HSE06-D3(BJ)": 1.82}, "band_edges_from_the_vacuum_eV": {"r²SCAN+rVV10": {"highest_filled": -5.71, "lowest_empty": -4.3}, "HSE06-D3(BJ)": {"highest_filled": -5.91, "lowest_empty": -4.09}}, "dipole_e_Å": -0.67, "positions_Å": "Si22 3.63 5.77 23.28; Si23 7.90 5.77 23.28; Ge38 5.77 5.77 22.11; Si54 5.77 3.82 20.67; Si58 5.77 7.71 20.67"}, {"state": "Ge in the third atomic layer (under a dimer row)", "formula": "GeSi₂₀₇As₁₆H₃₂", "forms_relaxed_by_dft": 2, "bonded_neighbours_Å": {"Ge39": "Si55 2.35, Si59 2.35, Si23 2.36, Si24 2.36"}, "loewdin_charges_e": {"Ge39": -0.1, "mean of all atoms": 0.04}, "gap_eV": {"r²SCAN+rVV10": 1.41, "HSE06-D3(BJ)": 1.82}, "band_edges_from_the_vacuum_eV": {"r²SCAN+rVV10": {"highest_filled": -5.71, "lowest_empty": -4.3}, "HSE06-D3(BJ)": {"highest_filled": -5.91, "lowest_empty": -4.09}}, "dipole_e_Å": -0.68, "positions_Å": "Si23 7.85 5.77 23.28; Si24 11.37 5.77 23.28; Ge39 9.61 5.77 21.72; Si55 9.61 3.81 20.40; Si59 9.61 7.72 20.40"}, {"state": "Ge in the fourth atomic layer (between the dimer rows)", "formula": "GeSi₂₀₇As₁₆H₃₂", "forms_relaxed_by_dft": 2, "bonded_neighbours_Å": {"Ge58": "Si74 2.42, Si75 2.42, Si38 2.42, Si42 2.42"}, "loewdin_charges_e": {"Ge58": -0.07, "mean of all atoms": 0.04}, "gap_eV": {"r²SCAN+rVV10": 1.41, "HSE06-D3(BJ)": 1.82}, "band_edges_from_the_vacuum_eV": {"r²SCAN+rVV10": {"highest_filled": -5.71, "lowest_empty": -4.3}, "HSE06-D3(BJ)": {"highest_filled": -5.91, "lowest_empty": -4.09}}, "dipole_e_Å": -0.67, "positions_Å": "Si38 5.77 5.74 22.12; Si42 5.77 9.64 22.12; Ge58 5.76 7.69 20.69; Si74 3.88 7.69 19.18; Si75 7.65 7.69 19.18"}, {"state": "Ge in the fourth atomic layer (under a dimer row)", "formula": "GeSi₂₀₇As₁₆H₃₂", "forms_relaxed_by_dft": 2, "bonded_neighbours_Å": {"Ge59": "Si39 2.36, Si43 2.36, Si75 2.37, Si76 2.37"}, "loewdin_charges_e": {"Ge59": -0.09, "mean of all atoms": 0.04}, "gap_eV": {"r²SCAN+rVV10": 1.41, "HSE06-D3(BJ)": 1.82}, "band_edges_from_the_vacuum_eV": {"r²SCAN+rVV10": {"highest_filled": -5.71, "lowest_empty": -4.3}, "HSE06-D3(BJ)": {"highest_filled": -5.91, "lowest_empty": -4.09}}, "dipole_e_Å": -0.67, "positions_Å": "Si39 9.61 5.74 21.75; Si43 9.61 9.64 21.75; Ge59 9.61 7.69 20.42; Si75 7.59 7.69 19.18; Si76 11.62 7.69 19.18"}, {"state": "Ge in the sixth atomic layer", "formula": "GeSi₂₀₇As₁₆H₃₂", "forms_relaxed_by_dft": 2, "bonded_neighbours_Å": {"Ge87": "Si102 2.38, Si75 2.39, Si71 2.39, Si103 2.40"}, "loewdin_charges_e": {"Ge87": -0.08, "mean of all atoms": 0.04}, "gap_eV": {"r²SCAN+rVV10": 1.41, "HSE06-D3(BJ)": 1.82}, "band_edges_from_the_vacuum_eV": {"r²SCAN+rVV10": {"highest_filled": -5.71, "lowest_empty": -4.3}, "HSE06-D3(BJ)": {"highest_filled": -5.91, "lowest_empty": -4.09}}, "dipole_e_Å": -0.67, "positions_Å": "Si71 7.62 3.82 19.22; Si75 7.62 7.71 19.22; Ge87 7.64 5.77 17.84; Si102 5.74 5.77 16.42; Si103 9.64 5.77 16.50"}, {"state": "Ge in the ninth atomic layer", "formula": "GeSi₂₀₇As₁₆H₃₂", "forms_relaxed_by_dft": 2, "bonded_neighbours_Å": {"Ge139": "Si122 2.38, Si151 2.39, Si155 2.39, Si123 2.39"}, "loewdin_charges_e": {"Ge139": -0.08, "mean of all atoms": 0.04}, "gap_eV": {"r²SCAN+rVV10": 1.41, "HSE06-D3(BJ)": 1.82}, "band_edges_from_the_vacuum_eV": {"r²SCAN+rVV10": {"highest_filled": -5.7, "lowest_empty": -4.3}, "HSE06-D3(BJ)": {"highest_filled": -5.91, "lowest_empty": -4.09}}, "dipole_e_Å": -0.67, "positions_Å": "Si122 5.74 7.69 15.11; Si123 9.64 7.69 15.17; Ge139 7.70 7.69 13.76; Si151 7.70 5.74 12.38; Si155 7.70 9.64 12.38"}]}, "run_times": ["r²SCAN+rVV10 relaxation in our DFT code, with the learned potential PET-MAD choosing the steps, 16 runs (256 atoms): 257 to 660 s each on 16 vCPUs (AMD EPYC, AMD EPYC 9755, Intel Xeon, Intel Xeon 6975P-C).", "r²SCAN+rVV10 single point in our DFT code, with a search for lower electronic states, 16 runs (256 atoms): 249 to 839 s each on 16 vCPUs (AMD EPYC, Intel Xeon, Intel Xeon 6975P-C).", "rev-vdW-DF2 single point in our DFT code, with a search for lower electronic states, 7 runs (256 atoms): 169 to 358 s each on 16 vCPUs (AMD EPYC, Intel Xeon, Intel Xeon 6975P-C).", "RPBE single point in our DFT code, with a search for lower electronic states, 7 runs (256 atoms): 180 to 520 s each on 16 vCPUs (AMD EPYC, AMD EPYC 9755, Intel Xeon).", "a run of our DFT code that needed more memory, 14 runs (256 atoms): 406 to 2,695 s each on 16 vCPUs (AMD EPYC, AMD EPYC 9755, Intel Xeon, Intel Xeon 6975P-C).", "HSE06-D3(BJ) single point in our DFT code, with a search for lower electronic states, 7 runs (256 atoms): 825 to 2,634 s each on 32 vCPUs (AMD EPYC, AMD EPYC 9755, Intel Xeon).", "ωB97M-V single point in our DFT code, with a search for lower electronic states, 5 runs (256 atoms): 6,049 to 7,478 s each on 32 vCPUs (AMD EPYC 9755, Intel Xeon).", "a run of our DFT code that needed more memory, 2 runs (256 atoms): 1,675 to 4,129 s each on 32 vCPUs (AMD EPYC 9755, Intel Xeon).", "ωB97M-V single point in our DFT code, with a search for lower electronic states, 2 runs (256 atoms): 4,152 to 6,612 s each on 60 vCPUs (Intel Xeon)."]}